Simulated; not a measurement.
{"formula": "Hf3TiN4", "space_group": "R-3m", "property": "surface energy and work function", "of": {"face": "(1 0 -1 1)", "terminations": ["N, with N at 0.68 Å, Hf at 1.03 Å and Hf at 1.70 Å beneath it as cut", "N, with Hf at 1.02 Å and Ti at 1.71 Å beneath it as cut"]}, "method": {"name": "r²SCAN on a slab", "program": "dft", "known_error": "In our r²SCAN tests, work functions were 0.2 eV too low on average and up to 0.7 (37 faces of 16 crystals), and five elements' mean surface energies within 21% of measurement; compounds' are untested."}, "notes": ["The surface stress is rough: in our test on one face of a metal, it went from 0.8 to 1.9 N/m with the mesh and the thickness.", "The cut isn't flat, but goes round some atoms.", "The cut breaks 27.6 Hf–Hf (3.16 to 3.22 Å), 21.5 Hf–N (2.22 to 2.26 Å), 12.3 Ti–N (2.19 Å), 6.1 Hf–Ti (3.08 Å) and 6.1 Ti–Ti (3.16 Å) bonds per nm², for the two new faces together.", "The slab's two sides differ, so its energy and stress are their means, and any pair of numbers is in the order of the terminations.", "The slab is bare and stoichiometric. A learned potential (PET-OMat) chose its cut and starting positions, from which r²SCAN relaxed it, with its middle held. A reconstruction may have been missed, and no other thickness was tried.", "The values leave out spin–orbit coupling."], "values": {"mean_surface_energy_J_per_m2": 2.45, "work_function_eV": [4.39, 4.11], "mean_tensile_surface_stress_averaged_over_directions_N_per_m": 0.3, "outer_atoms_move_out_from_slab_middle_A": [{"N": -0.25}, {"N": -0.36}]}, "structure": {"cell": {"a": 3.161, "c": 30.784}, "sites": [["Hf", "3a", 0, 0, 0], ["Hf", "6c", 0, 0, 0.2471], ["Ti", "3b", 0, 0, 0.5], ["N", "6c", 0, 0, 0.1274], ["N", "6c", 0, 0, 0.3764]], "relaxed_in": "r²SCAN", "starting_structure": "a calculated one from the Alexandria database", "slab": {"atoms": 32, "thickness_A": 10.9, "surface_cell": {"a": 3.16, "b": 10.42, "gamma": 98.7}}}, "ground_state": {"method": "r²SCAN", "program": "dft", "energy_above_hull_meV_per_atom": 43, "magnetic_order": "none"}, "notes_on_the_results": {"notes": ["Another cut of this face gives 2.77 J/m², as the mean of its two sides."]}, "run_times": {"this_property": ["The learned potential PET-OMat, first guess at the structure, which DFT may not use (8 atoms): 9 s on 4 vCPUs (AMD EPYC).", "The learned potential PET-OMat, screening and relaxations of candidate slabs, 3 runs (at most 112 atoms): from 26 s (1 face) to 1.9 min (13 faces) on 16 vCPUs, summing to 3.3 min.", "r²SCAN relaxation in a fixed cell (40 atoms, 36 k-points, cell with vacuum, 6 steps): 30 s on 16 vCPUs (AMD EPYC).", "r²SCAN single point (40 atoms, 90 k-points, cell with vacuum): 4 s on one H100 GPU.", "r²SCAN single point (8 atoms, 2,700 k-points): 1.9 min on 4 vCPUs (Intel Xeon Platinum 8488C).", "r²SCAN relaxation in a fixed cell, 4 runs (32 atoms, cell with vacuum): from 52 s (84 k-points, 6 steps) to 2.1 min (48 k-points, 8 steps) on 16 vCPUs (AMD EPYC), summing to 5.7 min.", "r²SCAN single point, 6 runs: from 41 s (8 atoms, 2,592 k-points) to 2.5 min (32 atoms, 108 k-points, cell with vacuum) on 16 vCPUs (AMD EPYC), summing to 7.8 min.", "Together these used 4.7 vCPU-hours and 4 s of an H100.", "These runs were for 5 cuts of its faces together."]}}